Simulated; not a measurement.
{"formula": "BeCdSn2P4", "space_group": "I-4", "property": "Seebeck coefficient against doping and temperature", "of": {"carriers": "electrons"}, "method": {"name": "Boltzmann equation at a constant relaxation time, on r²SCAN's bands with spin–orbit coupling", "program": "The DFT code and BoltzTraP2 26.3.1"}, "notes": ["BoltzTraP2 interpolated the bands from 330 k-points that symmetry leaves distinct, and misses further points near the edges by about 1 meV.", "Each mass is that of one parabolic band with as many electrons and the same conductivity or Seebeck coefficient.", "The values without an axis are for grains of all orientations side by side.", "While one sign of carrier conducts, the coefficient depends on how the relaxation time changes with energy, and not on its length. The second set of values has scattering in proportion to the density of states, which in doped crystals missed measurements by more, nearly always falling short, and sometimes had the wrong sign.", "Doping only moves the Fermi level in the static crystal's bands, which is crude at 10²¹ per cm³. Phonon drag and polarons are left out, and whether the crystal can be so doped or so heated isn't calculated.", "The remaining notes are on the crystal's structure and ground state.", "The gap in r²SCAN is typically 20 to 30% too narrow, by our tests."], "caution": "Some of these results are doubtful; see the notes after them.", "structure": {"cell": {"a": 5.638, "c": 11.347}, "sites": [["Be", "2a", 0, 0, 0], ["Cd", "2c", 0, 0.5, 0.25], ["Sn", "2b", 0, 0, 0.5], ["Sn", "2d", 0, 0.5, 0.75], ["P", "8g", 0.2232, 0.2279, 0.8858]], "relaxed_in": "r²SCAN", "starting_structure": "a calculated one from the Open Quantum Materials Database"}, "values": {"net_doping_per_cm3": [1e+18, 1e+19, 1e+20, 1e+21], "seebeck_coefficient_microvolt_per_K": {"300 K": [-410, -220, -79, -51], "600 K": [-519, -324, -158, -97], "900 K": [-604, -413, -236, -132]}, "seebeck_coefficient_with_scattering_by_density_of_states_microvolt_per_K": {"300 K": [-347, -163, -31, 11], "600 K": [-440, -246, -74, 10], "900 K": [-501, -307, -123, -12]}, "seebeck_coefficient_by_axis_microvolt_per_K": {"a": {"300 K": [-412, -222, -81, -53], "600 K": [-524, -329, -164, -99], "900 K": [-612, -420, -244, -134]}, "c": {"300 K": [-404, -214, -67, -33], "600 K": [-497, -302, -128, -75], "900 K": [-562, -374, -194, -113]}}, "conductivity_over_relaxation_time_1e18_per_ohm_m_s": {"300 K": [0.1, 1.0, 8.8, 46], "600 K": [0.089, 0.87, 7.7, 46], "900 K": [0.071, 0.7, 6.4, 44]}, "conductivity_over_relaxation_time_by_axis_1e18_per_ohm_m_s": {"a": {"300 K": [0.12, 1.2, 11, 64], "600 K": [0.11, 1.1, 9.6, 62], "900 K": [0.09, 0.88, 8.2, 60]}, "c": {"300 K": [0.063, 0.62, 4.8, 12], "600 K": [0.049, 0.48, 3.8, 13], "900 K": [0.034, 0.33, 2.8, 13]}}, "undoped_seebeck_coefficient_microvolt_per_K": {"600 K": -209, "900 K": -89}, "undoped_seebeck_coefficient_with_scattering_by_density_of_states_microvolt_per_K": {"600 K": -500, "900 K": -315}, "undoped_seebeck_coefficient_by_axis_microvolt_per_K": {"a": {"600 K": -296, "900 K": -177}, "c": {"600 K": 78, "900 K": 215}}, "undoped_conductivity_over_relaxation_time_1e18_per_ohm_m_s": {"600 K": 8.6e-05, "900 K": 0.0073}, "undoped_conductivity_over_relaxation_time_by_axis_1e18_per_ohm_m_s": {"a": {"600 K": 9.9e-05, "900 K": 0.0084}, "c": {"600 K": 6e-05, "900 K": 0.0049}}, "undoped_carriers_of_each_sign_per_cm3": {"600 K": 590000000000000.0, "900 K": 5.8e+16}, "fermi_level_above_the_conduction_band_bottom_eV": {"300 K": [-0.06, 0.01, 0.13, 0.36], "600 K": [-0.18, -0.05, 0.1, 0.33], "900 K": [-0.34, -0.15, 0.04, 0.3]}, "conductivity_mass_in_electron_masses": {"300 K": [0.27, 0.28, 0.32, 0.61], "600 K": [0.32, 0.32, 0.37, 0.61], "900 K": [0.4, 0.4, 0.44, 0.63]}, "seebeck_mass_in_electron_masses": {"300 K": [0.52, 0.53, 0.59, 1.7], "600 K": [0.61, 0.62, 0.71, 1.7], "900 K": [0.82, 0.83, 0.94, 1.7]}, "highest_power_factor_over_relaxation_time_1e10_W_per_m_K2_s": {"300 K": 12, "600 K": 43, "900 K": 78}, "doping_at_that_power_factor_per_cm3": {"300 K": 1e+21, "600 K": 1e+21, "900 K": 1e+21}, "seebeck_coefficient_at_that_power_factor_microvolt_per_K": {"300 K": -51, "600 K": -97, "900 K": -132}, "with_a_coefficient_of_at_least_100_microvolt_per_K": {"highest_power_factor_over_relaxation_time_1e10_W_per_m_K2_s": {"300 K": 6.0, "600 K": 38}, "doping_at_that_power_factor_per_cm3": {"300 K": 3e+19, "600 K": 8e+20}, "seebeck_coefficient_at_that_power_factor_microvolt_per_K": {"300 K": -134, "600 K": -100}}, "gap_of_these_bands_eV": 1.14}, "ground_state": {"method": "r²SCAN", "program": "dft", "energy_above_hull_meV_per_atom": 28, "magnetic_order": "none"}, "notes_on_the_results": {"notes": ["The bands have a gap of 1.14 eV, against a gap of 1.17 eV without spin–orbit coupling.", "Within 0.3 eV of their bottom, the conduction bands have minima at the zone-boundary point k = (0.5, 0.5, 0) (2 valleys), at Γ (one valley, 0.01 eV higher) and at the zone-boundary point k = (0, 0, 1) (one valley, 0.28 eV higher). Here k is in the reciprocal axes of the conventional cell. Valleys with a barrier of under 15 meV between them count as one.", "The undoped values hang on the gap, and the coefficient above all on the assumption that electrons and holes have the same relaxation time. At 600 and 900 K they hold only for a perfect crystal, since a real one's defects can outnumber so few carriers. At 600 K the coefficient can be tens of μV/K off, since the sums count no state over 18 kT from the Fermi level. At 300 K the gap is too wide for the sums to give them.", "The highest power factor is sought among the dopings of 10¹⁷ to 10²¹ per cm³ that give the coefficient the carriers' own sign, and leave the Fermi level within 0.5 eV of the gap. At 300, 600 and 900 K it is still rising at one of those limits. At 300 and 600 K its coefficient is under 100 μV/K in size, so the carriers' own conduction of heat would leave a poor thermoelectric."], "on_the_method": {"known_error": "In our only tests with gaps over 1 eV in r²SCAN, on three oxides and TiCoSb, whose gaps reach 2.2 eV, it fell short of all 14 measured coefficients, typically by a third."}}, "run_times": {"this_property": ["r²SCAN+SOC single point with band energies, 4 runs (8 atoms, 4×4×4 k-mesh): from 11 s (bands at 34 k-points) to 35 s (bands at 163 k-points) on 16 vCPUs (AMD EPYC), summing to 86 s.", "BoltzTraP2, band interpolation and Boltzmann transport (8 atoms, 16 bands, 330 irreducible k-points): 19 s on 4 vCPUs (AMD EPYC).", "BoltzTraP2, band interpolation and search for valleys (8 atoms, 16 bands, 330 irreducible k-points): 17 s on 4 vCPUs (AMD EPYC).", "Together these used 25 vCPU-minutes."]}}